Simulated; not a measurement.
{"formula": "Ca(BH4)2", "space_group": "Fddd", "property": "spontaneous polarisation and its reversal", "method": {"name": "the symmetry of the structure as r²SCAN relaxed it, within 0.03 Å", "program": "dft", "known_error": "A shallow polar well can be lost in this method, as that of SbSI, a real ferroelectric, was in our tests."}, "notes": ["The remaining notes are on the crystal's structure and ground state.", "The gap in r²SCAN is typically 20 to 30% too narrow, by our tests."], "structure": {"origin_choice": 2, "cell": {"a": 7.351, "b": 8.746, "c": 12.969}, "sites": [["Ca", "8a", 0.125, 0.125, 0.125], ["B", "16g", 0.125, 0.125, 0.3487], ["H", "32h", 0.0119, 0.3719, 0.205], ["H", "32h", 0.1108, 0.0126, 0.4031]], "relaxed_in": "r²SCAN", "starting_structure": "a calculated one from the Materials Project"}, "values": {"spontaneous_polarisation_μC_per_cm2": 0}, "ground_state": {"method": "r²SCAN", "program": "dft", "energy_above_hull_meV_per_atom": 0, "magnetic_order": "none"}, "notes_on_the_results": {"notes": ["The polar starting structure relaxes into one that isn't polar, and so has nothing to reverse.", "The remaining notes are on the crystal's structure and ground state.", "The crystal's relaxation began in space group Fdd2 with 22 atoms in the primitive cell, and ended within 0.03 Å of the higher symmetry of space group Fddd."]}}